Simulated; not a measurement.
{"formula": "BaGaPaO5", "space_group": "C2/c", "property": "orbital make-up of the electronic states", "method": {"name": "r²SCAN, with Löwdin's projections of the states", "program": "our DFT code", "known_error": "In our tests on 61 crystals, our DFT code and VASP agreed within 0.05 eV on a centre and 1 point on a share nine times in ten, but another choice of orbitals often changes a share by 10 to 60% of itself, and typically moves a centre by 0.1 eV, or by 0.3 for an early metal's d and 0.7 for a metal's p."}, "notes": ["Our DFT code projects the states on free atoms' orbitals, made orthogonal by Löwdin's method, and our own script averages over energy, so counts and shares are approximate.", "A shell's centre is the mean energy of the middle 80% of its filled states, over all its element's atoms, and its marks are the means around their 10% and 90% points. Its count includes its share of the bonds, so a formally empty shell has one too.", "What a shell has below the lowest energy that is counted, as in the 2s bands of N, O and F, is left out, so its count can be short.", "Energies are from the valence-band top, and states are counted down to −12 eV, or −17 for Ba 5p and Ga 4s. A shell may have gaps between its marks, so its centre is a mean and needn't be a level. Weight in a distant band can pull a mark far out, and the centre too.", "In reality the 5f states of Pa are much changed by spin–orbit coupling and by correlation, which are left out, so their figures are only a rough guide.", "The shares of the highest filled and the lowest empty state are means over any states that are degenerate with them. Those within 0.3 eV can differ, since a flatter band nearby can outweigh that state.", "The rest of the states lies in shells that aren't named, such as most elements' outer s, or in no orbital, as between the atoms. Most metals' empty p shells aren't projected on, so their neighbours' counts and shares take in part of that weight.", "The empty d shell of Ba is projected on for the shares, and not for the counts.", "The d shells of Ba and Pa are wide enough to take in part of the neighbours' states, so their weight in the filled states can be too high.", "These states are calculated without spin–orbit coupling, which would split Ba 5p.", "The remaining notes are on the crystal's structure and ground state.", "Few compounds of Pa have been made, so a missing competing phase is likelier than usual.", "Where empty 5f levels set the gap, that in r²SCAN can be far narrower than a hybrid functional's, and we haven't tested it against measurement.", "With spin–orbit coupling a gap in r²SCAN is usually too narrow, so it needn't be nearer the real one than the gap without."], "values": {"filled_shells": {"Ba 5p": {"electrons_per_atom": 5.9, "centre_eV": -10.24, "lower_mark_eV": -10.4, "upper_mark_eV": -9.2}, "Ga 4s": {"electrons_per_atom": 0.5, "centre_eV": -5.23, "lower_mark_eV": -11.5, "upper_mark_eV": -3.9}, "Ga 4p": {"electrons_per_atom": 0.8, "centre_eV": -2.75, "lower_mark_eV": -3.6, "upper_mark_eV": -1.4}, "Pa 6d": {"electrons_per_atom": 1.6, "centre_eV": -2.7, "lower_mark_eV": -4.5, "upper_mark_eV": -1.3}, "Pa 5f": {"electrons_per_atom": 1.5, "centre_eV": -1.52, "lower_mark_eV": -3.0, "upper_mark_eV": -0.6}, "O 2p": {"electrons_per_atom": 4.8, "centre_eV": -1.67, "lower_mark_eV": -3.7, "upper_mark_eV": -0.5}}, "shares_within_0.3_eV_of_the_valence_band_top_percent": {"O 2p": 84, "Pa 5f": 5, "Ba 5d": 2, "the rest": 8}, "shares_within_0.3_eV_of_the_conduction_band_bottom_percent": {"Pa 5f": 98, "Ba 5d": 1}, "shares_of_the_highest_filled_state_percent": {"O 2p": 84, "Pa 5f": 5, "Ga 4p": 1, "the rest": 10}, "shares_of_the_lowest_empty_state_percent": {"Pa 5f": 96, "Ba 5d": 3, "O 2p": 1}}, "structure": {"cell": {"a": 7.31, "b": 9.894, "c": 7.99, "beta": 112.86}, "sites": [["Ba", "4e", 0, 0.3369, 0.25], ["Ga", "4e", 0, 0.6856, 0.25], ["Pa", "4a", 0, 0, 0], ["O", "4e", 0, 0.0746, 0.25], ["O", "8f", 0.095, 0.2045, 0.6121], ["O", "8f", 0.1911, 0.4323, 0.9035]], "relaxed_in": "r²SCAN", "starting_structure": "a calculated one from the Alexandria database"}, "ground_state": {"method": "r²SCAN", "program": "our DFT code", "energy_above_hull_meV_per_atom": 36, "magnetic_order": "none"}, "notes_on_the_results": {"notes": ["The highest energy at which Ba 5p holds most of the states is −10.02 eV, and the next band begins 4.65 eV above that."]}, "run_times": {"this_property": ["Our DFT code, r²SCAN single point with density of states, 2 runs (16 atoms, 100 k-points, 800-point k-mesh for the density of states): 54 to 78 s each on 16 vCPUs (Intel Xeon).", "Of these, the runs added for the analysis of the shells (methods run: r²SCAN) used 21 vCPU-minutes.", "Of these, the runs added for the analysis of the band edges (methods run: r²SCAN) used 14 vCPU-minutes.", "A calculation may also rest on runs that weren't added for it."]}}